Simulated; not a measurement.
{"formula": "Ba2ThPuO6", "space_group": "C2/m", "property": "magnetic ground state among collinear orders", "method": {"name": "r²SCAN+U (U = 1 eV on Pu)", "program": "dft", "known_error": "Our tests don't give its error for the magnetic order of a compound of Np or Pu, and it can choose the wrong order, or give one to a crystal that really has none."}, "notes": ["The moments are spins alone, and a site's is that within a sphere whose radius is about 0.4 of its atom's shortest bond.", "The values with spin–orbit coupling rest on a further run, with no atom moved and the spins started along c. All the others leave it out. A small change in an actinide's spin doesn't show that the coupling matters little.", "The moments on plutonium are the spins alone, without the orbital moment, which opposes the spin and is usually as large or larger. The real moments on plutonium, and their order, may be quite different, or they may vanish."], "caution": "Some of these results are doubtful; see the notes after them.", "values": {"magnetic_order": "ferromagnetic", "kind_of_order_is_decided_in_this_method": false, "net_moment_μB_per_formula_unit": 4.0, "magnetisation_T": 0.26, "site_moments_μB": {"Pu": 3.58}, "with_spin_orbit": {"sizes_of_spin_moments_μB": {"Pu": 3.4}, "net_spin_moment_μB_per_formula_unit": 3.84}, "without_it_on_the_same_k_points": {"sizes_of_spin_moments_μB": {"Pu": 3.58}, "net_spin_moment_μB_per_formula_unit": 4.0}, "list_of_orders": [{"order": "spins opposed in 3/5 of the Pu–Pu pairs at 6.28 Å and none at 6.33 Å", "energy_meV_per_magnetic_atom": -0.2}, {"order": "spins opposed in 2/5 of the Pu–Pu pairs at 6.28 Å and all at 6.33 Å", "energy_meV_per_magnetic_atom": -0.1}, {"order": "spins opposed in 3/5 of the Pu–Pu pairs at 6.28 Å and all at 6.33 Å", "energy_meV_per_magnetic_atom": 0.0}, {"order": "parallel spins", "energy_meV_per_magnetic_atom": 0}]}, "structure": {"cell": {"a": 10.892, "b": 6.269, "c": 6.329, "beta": 125.43}, "sites": [["Ba", "4i", 0.251, 0, 0.7641], ["Th", "2a", 0, 0, 0], ["Pu", "2d", 0, 0.5, 0.5], ["O", "4i", 0.2539, 0, 0.3427], ["O", "8j", 0.0524, 0.2547, 0.7993]], "relaxed_in": "r²SCAN+U (U = 1 eV on Pu)", "starting_structure": "a calculated one from the Alexandria database"}, "ground_state": {"method": "r²SCAN+U", "program": "dft", "energy_above_hull_meV_per_atom": 10}, "notes_on_the_results": {"notes": ["By their coarse meshes of k-points, the list's energies can be several meV off.", "The lowest orders that were compared lie within 1 meV per magnetic atom of each other, so in this method the crystal would order only below about 10 K, if at all, unless other pairs of spins couple more strongly.", "The crystal's relaxation moved far from the starting structure.", "The crystal's relaxation began in space group I4/m with 10 atoms in the primitive cell, and didn't keep that symmetry.", "The magnetic order is undecided, since the lowest states are too close to rank with confidence. One of them has opposed spins and no net moment, and the values are for another.", "No state is clearly lower than this one, of those found from six collinear starts. The list's distances and energies, per Pu, are from rougher runs with fewer k-points, on the structure relaxed from parallel spins. With the full k-points, and relaxed only where that promised a gain, the best other state lies 0.2 meV per Pu lower. That is so slight that parallel spins are shown by convention. The gap depends on the order: in r²SCAN+U and on the same k-points, another state, with opposed spins and no net moment, has a gap that is 0.15 eV wider. The list leaves out further states, from +0.3 up.", "The electrons with a U may settle in several states, and this is the lowest that a search found in this cell. The orbitals with a U have less symmetry than the starting structure, and the atoms were free to follow. An order of f orbitals can distort a crystal far more here than it really does."]}}